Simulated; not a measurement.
{"series": "Guests making the same hops into vacancies of amorphous Ru₇₂B₂₈, in which only the guest changes", "guest": "Nb", "host": "amorphous Ru₇₂B₂₈", "what": "One Nb atom on a site of Ru, hopping into a vacancy of that site's element beside it. A real glass needn't diffuse by vacancies, which can close up, above all when it's warm.", "method": "Plane-wave PAW DFT in our DFT code, in neutral cells at the host's own lattice, with a Gaussian smearing of 0.1 eV and no vibrational terms. r²SCAN relaxed the atoms to about 0.025 eV/Å, and ran climbing-image elastic bands to 0.06, at the one k-point (¼, ¼, ¼) and without the program's default test that a top has only one unstable direction. Its energies are single points with a search for lower electronic states, on a shifted 2×2×2 mesh, with a smooth cutoff centred on 510 eV, and are extrapolated to no smearing. PBEsol and RPBE have the same structures, scaled to the host's volume in that functional, with no relaxation or search of their own, so a very low barrier can come out negative. They start from r²SCAN's state, or for a foreign guest from V to Ni afresh, with a moment on it.", "search": "The learned potential PET-MAD-S 1.6 tried 24 random vacancies, each with up to three of its nearest like atoms. 24 stayed open at both ends of a hop with a barrier, and each took its easiest such hop. r²SCAN ran 12 of them for the host's own atom, and these are among those that it confirmed. So they aren't a fair sample of all its sites, and probably favour that atom over a guest. A guest starts from that atom's band. The potential also relaxed three bowed paths for it, and r²SCAN ran the lowest that went another way, if that was about as low. Other neighbours' hops, and the vacancy's way back round the guest, weren't tried.", "definitions": "The substitution energy is that of exchanging a host atom for the guest, with both elements as reservoirs. It and the binding count from any lower state to which the host relaxed once its atom was put back (host_settled_by_eV). A vacancy's formation energy is against its own element too. The binding is positive where the guest makes the vacancy cheaper to form. The barrier is the path's top over its start. The activation over the host's own atom is the guest's barrier, less that atom's on the same hop and less the binding. An element's reference is its crystal, relaxed in each functional: body-centred cubic Nb; hexagonal close-packed Ru. A rate is (kT/h) exp(−barrier/kT), with that prefactor assumed, for a guest that is already at the start. It ignores the hop back, and so is no rate of diffusion. Neighbours lie within 0.45 Å of the sum of the two covalent radii. Charges and volumes are Bader's, and are null where the program warned of unstable basins at or beside the guest, and for Be, whose charges proved erratic. Moments are Hirshfeld's, and in a host that is otherwise no magnet a small one on the cell alone may be an artefact. atoms_near lists those within 3.6 Å of the guest, by their x, y and z from it in Å. band is at the one k-point, and gives each image's distance of the guest from its start in Å, and its energy in eV. Of the other bands, an unfinished one was usually stopped as too high, so its top is no saddle, and one to no well ends under 0.05 eV below its top. band's_warnings are the program's own codes. estimated_change_at_a_relaxed_volume_eV comes from the pressures and the bulk modulus, and isn't included in any value.", "lab_check": "This missed its check. In 16 cases in Pd–Cu–Si and Fe–Ni–B glasses, changes between guests in the main method's mean activation over the host's own atom were set against those in measured activation energies of diffusion (as tabulated by Faupel et al., Rev. Mod. Phys., 2003). They were off by a mean of 0.92 eV, or 105% of their measured size, and 20 of the 45 over 0.3 eV had the right sign. No barrier, binding, substitution energy or vacancy's energy was checked by itself.", "known_errors": "Sites differ, and one guest's barriers in one host scatter by a median 60% of their mean. A missed path leaves a barrier too high. Twice as many bowed paths from another seed moved 48 barriers by a mean of 0.000 eV (0.0% of their mean size). Going from the one k-point to the mesh moved 1309 barriers of voids and vacancies by a mean of 0.05 eV (5% of their mean size), and a 3×3×3 mesh then moved 16 voids' barriers by a mean of 0.02 eV (1% of their mean size). VASP's r²SCAN, on the same structures, differed from 23 barriers by a mean of 0.005 eV (0.5% of their mean size). The test of a top's order left 13 voids' barriers unchanged, 12 of them in metallic glasses. Three more, in trial cells of nitrides, gave no comparison, as the repeat found a lower start. No larger cell was tried.", "the_host": {"cells": "3 periodic cells with no surface, chosen from four or five for a low energy and no strong Bragg peak, though so small a cell can be partly ordered or demixed. Learned potentials quenched them from the melt (NEP89, under 1 GPa, at about 10, 40 and 600 K/ps). The learned PET-MAD-S 1.6 annealed each briefly and kept whichever of 270 or more local disturbances, swaps of unlike atoms among them, lowered it, and r²SCAN relaxed it to about zero stress. Such a glass can still settle further, and a deposited film can be more porous, less pure or crystalline.", "atoms_in_a_cell": {"B": 30, "Ru": 78}, "in_r²SCAN_without_spin": {"density_g_cm3": 10.73, "one_cell's_rough_bulk_modulus_GPa": 310, "states_at_the_Fermi_level_per_eV_and_atom": 0.76, "mean_Bader_charges_e": {"B": -0.12, "Ru": 0.05}}}, "over_the_hops": {"on_Ru_sites": {"substitution_energy_eV": {"count": 4, "mean": {"r²SCAN": -0.96, "PBEsol": -0.81, "RPBE": -0.89}, "r²SCAN's_range": [-1.18, -0.74], "r²SCAN's_standard_error": 0.09, "methods'_agreement_beyond_0.05_eV": {"on_each_member's_sign": {"agree": 4, "disagree": 0}, "on_each_pair's_order": {"agree": 5, "disagree": 0, "too_close_to_tell": 1}}}, "binding_to_the_vacancy_eV": {"count": 2, "mean": {"r²SCAN": 0.27, "PBEsol": 0.24, "RPBE": 0.21}, "r²SCAN's_range": [0.16, 0.37], "r²SCAN's_standard_error": 0.1, "methods'_agreement_beyond_0.05_eV": {"on_each_member's_sign": {"agree": 2, "disagree": 0}, "on_each_pair's_order": {"agree": 1, "disagree": 0}}}, "barrier_eV": {"count": 2, "mean": {"r²SCAN": 0.66, "PBEsol": 0.58, "RPBE": 0.6}, "r²SCAN's_range": [0.11, 1.22], "r²SCAN's_standard_error": 0.55, "methods'_agreement_beyond_0.05_eV": {"on_each_member's_sign": {"agree": 2, "disagree": 0}, "on_each_pair's_order": {"agree": 1, "disagree": 0}}}, "activation_over_the_host's_own_atom_eV": {"count": 2, "mean": {"r²SCAN": -0.63, "PBEsol": -0.7, "RPBE": -0.57}, "r²SCAN's_range": [-0.65, -0.62], "r²SCAN's_standard_error": 0.01, "methods'_agreement_beyond_0.05_eV": {"on_each_member's_sign": {"agree": 2, "disagree": 0}, "on_each_pair's_order": {"agree": 0, "disagree": 0, "too_close_to_tell": 1}}}}}, "hops": [{"hop": 1, "cell": 1, "between_sites_of": "Ru", "no_barrier": "From both sites the guest relaxed to within 1 Å of one place, so it makes no hop between them.", "no_binding": "The guest's places with and without the vacancy are 1.9 Å apart, so the difference between two sites would count as binding.", "doubts": ["At the start, the guest lies over 1 Å from its place in the hop of the host's own atom."], "substitution_energy_eV": {"r²SCAN": -0.93, "PBEsol": -0.76, "RPBE": -0.87}, "barrier_of_the_host's_own_atom_eV": {"r²SCAN": 0.53, "PBEsol": 0.41, "RPBE": 0.45}, "vacancy's_formation_energy_with_no_guest_eV": {"r²SCAN": 1.32, "PBEsol": 1.59, "RPBE": 1.26}, "in_r²SCAN": {"with_no_vacancy": {"distance_from_the_site_Å": 0.1, "neighbours": {"B": {"count": 3, "shortest_Å": 2.32, "mean_Å": 2.39}, "Ru": {"count": 10, "shortest_Å": 2.56, "mean_Å": 2.76}}, "charge_e": 1.39, "volume_Å³": 11.6, "moment_μB": 0.0}, "at_the_start": {"neighbours": {"B": {"count": 4, "shortest_Å": 2.5, "mean_Å": 2.69}, "Ru": {"count": 11, "shortest_Å": 2.67, "mean_Å": 2.88}}, "charge_e": 1.45, "volume_Å³": 13.0, "moment_μB": 0.0, "atoms_near": "B 1.33 -1.84 -1.06; B -0.33 1.60 1.95; Ru -1.32 1.46 -1.80; B -1.78 -1.69 1.28; Ru -1.07 -1.22 -2.27; Ru 0.65 -0.21 2.73; Ru 1.46 1.85 -1.55; Ru 2.00 1.77 1.02; Ru -0.19 2.85 0.28; Ru 1.83 -1.96 1.05; B -0.14 -2.29 1.83; Ru -0.63 -2.89 -0.16; Ru -2.78 -0.98 -0.35; Ru 2.91 -0.23 -0.69; Ru 1.30 -0.51 -2.74; B -2.27 2.72 -0.43"}}}, {"hop": 2, "cell": 1, "between_sites_of": "Ru", "no_barrier": "From both sites the guest relaxed to within 1 Å of one place, so it makes no hop between them.", "no_binding": "The guest's places with and without the vacancy are 1.6 Å apart, so the difference between two sites might count as binding.", "doubts": ["At the start, the guest lies over 1 Å from its place in the hop of the host's own atom."], "substitution_energy_eV": {"r²SCAN": -1.18, "PBEsol": -1.01, "RPBE": -1.07}, "barrier_of_the_host's_own_atom_eV": {"r²SCAN": 0.56, "PBEsol": 0.57, "RPBE": 0.46}, "vacancy's_formation_energy_with_no_guest_eV": {"r²SCAN": 1.85, "PBEsol": 2.08, "RPBE": 1.79}, "in_r²SCAN": {"with_no_vacancy": {"distance_from_the_site_Å": 0.3, "neighbours": {"B": {"count": 2, "shortest_Å": 2.43, "mean_Å": 2.49}, "Ru": {"count": 11, "shortest_Å": 2.59, "mean_Å": 2.79}}, "charge_e": 1.35, "volume_Å³": 11.9, "moment_μB": 0.0}, "at_the_start": {"neighbours": {"B": {"count": 5, "shortest_Å": 2.42, "mean_Å": 2.59}, "Ru": {"count": 10, "shortest_Å": 2.69, "mean_Å": 2.94}}, "charge_e": 1.47, "volume_Å³": 13.1, "moment_μB": 0.0, "atoms_near": "B 1.44 -0.60 1.86; B -1.77 -0.66 -1.55; B 2.24 0.72 0.87; Ru -0.87 -0.29 2.53; Ru 0.59 2.00 1.71; B 0.94 -2.48 -0.61; Ru -1.84 -1.98 0.46; Ru -0.30 0.66 -2.72; B 1.69 0.21 -2.28; Ru 0.45 -2.44 1.50; Ru 1.43 2.43 -0.72; Ru 2.61 -1.45 0.20; Ru -0.42 -2.15 -2.09; B -2.39 0.92 -2.01; Ru -3.25 0.10 -0.24; Ru -2.33 1.77 1.67"}}}, {"hop": 3, "cell": 2, "between_sites_of": "Ru", "barrier_eV": {"r²SCAN": 0.11, "PBEsol": 0.06, "RPBE": 0.1}, "end_over_start_eV": {"r²SCAN": -0.73, "PBEsol": -0.81, "RPBE": -0.74}, "substitution_energy_eV": {"r²SCAN": -1.0, "PBEsol": -0.85, "RPBE": -0.9}, "binding_to_the_vacancy_eV": {"r²SCAN": 0.37, "PBEsol": 0.4, "RPBE": 0.32}, "activation_over_the_host's_own_atom_eV": {"r²SCAN": -0.62, "PBEsol": -0.68, "RPBE": -0.57}, "barrier_of_the_host's_own_atom_eV": {"r²SCAN": 0.37, "PBEsol": 0.34, "RPBE": 0.35}, "vacancy's_formation_energy_with_no_guest_eV": {"r²SCAN": 1.36, "PBEsol": 1.6, "RPBE": 1.32}, "log10_of_the_hop's_rate_per_s": {"100 °C": {"r²SCAN": 11.4, "PBEsol": 12.1, "RPBE": 11.6, "spread": 0.7}, "400 °C": {"r²SCAN": 12.3, "PBEsol": 12.7, "RPBE": 12.4, "spread": 0.4}}, "in_r²SCAN": {"with_no_vacancy": {"distance_from_the_site_Å": 0.1, "neighbours": {"B": {"count": 2, "shortest_Å": 2.41, "mean_Å": 2.64}, "Ru": {"count": 11, "shortest_Å": 2.49, "mean_Å": 2.75}}, "charge_e": 1.36, "volume_Å³": 11.6, "moment_μB": 0.0}, "at_the_start": {"neighbours": {"B": {"count": 1, "shortest_Å": 2.39, "mean_Å": 2.39}, "Ru": {"count": 10, "shortest_Å": 2.53, "mean_Å": 2.78}}, "charge_e": 1.38, "volume_Å³": 12.7, "moment_μB": 0.0, "atoms_near": "B -1.95 0.88 -1.05; Ru 1.59 -0.61 1.86; Ru -0.36 -2.31 1.12; Ru 1.63 -2.02 -0.53; Ru -2.56 -0.47 0.76; Ru -0.21 1.99 -1.85; Ru 2.12 0.38 -1.69; Ru 2.12 1.75 0.49; Ru -1.70 2.17 0.61; Ru 0.38 1.76 2.29; B 0.17 0.15 -3.04; B -2.63 -0.74 -1.36; B -1.83 0.97 2.30; Ru -0.77 -0.51 3.23"}, "at_the_top": {"neighbours": {"B": {"count": 3, "shortest_Å": 2.37, "mean_Å": 2.64}, "Ru": {"count": 12, "shortest_Å": 2.54, "mean_Å": 2.98}}, "charge_e": 1.4, "volume_Å³": 12.9, "moment_μB": 0.0, "atoms_near": "B -1.91 1.22 -0.70; Ru 1.80 -1.78 -0.11; Ru -0.30 -2.07 1.47; Ru 1.59 -0.35 2.14; Ru -0.11 2.26 -1.47; Ru 2.25 0.61 -1.38; B 0.24 0.42 -2.70; Ru -2.49 -0.21 1.15; B -2.59 -0.43 -0.98; Ru 2.03 1.96 0.72; Ru -1.59 2.39 0.99; Ru 0.48 1.98 2.67; B -1.75 1.22 2.68; Ru -1.95 0.64 -2.74; Ru -0.37 -3.42 -0.74; Ru 1.49 -1.34 -2.89"}, "moving_most_across_the_top": "the guest", "at_the_end": {"neighbours": {"B": {"count": 4, "shortest_Å": 2.37, "mean_Å": 2.42}, "Ru": {"count": 11, "shortest_Å": 2.62, "mean_Å": 2.9}}, "charge_e": 1.45, "volume_Å³": 12.3, "moment_μB": 0.0}, "jump_Å": 2.06, "neighbours_left_behind": 5, "other_atoms_that_moved_over_1_Å": [], "band": [[0.0, 0.0], [0.2, 0.04], [0.4, 0.07], [0.9, -0.06], [1.4, -0.32], [1.8, -0.69], [2.0, -0.83], [2.1, -0.88]], "moved_with_spin": false, "rise_in_the_cell's_pressure_from_start_to_top_GPa": -0.31, "estimated_change_at_a_relaxed_volume_eV": {"barrier": -0.01}}}, {"hop": 4, "cell": 3, "between_sites_of": "Ru", "doubts": ["Some of these results are doubtful; see the notes after them."], "barrier_eV": {"r²SCAN": 1.22, "PBEsol": 1.11, "RPBE": 1.1}, "end_over_start_eV": {"r²SCAN": -0.16, "PBEsol": -0.44, "RPBE": -0.18}, "substitution_energy_eV": {"r²SCAN": -0.74, "PBEsol": -0.62, "RPBE": -0.72}, "binding_to_the_vacancy_eV": {"r²SCAN": 0.16, "PBEsol": 0.08, "RPBE": 0.09}, "activation_over_the_host's_own_atom_eV": {"r²SCAN": -0.65, "PBEsol": -0.71, "RPBE": -0.56}, "barrier_of_the_host's_own_atom_eV": {"r²SCAN": 1.7, "PBEsol": 1.74, "RPBE": 1.56}, "vacancy's_formation_energy_with_no_guest_eV": {"r²SCAN": 1.11, "PBEsol": 1.45, "RPBE": 1.13}, "log10_of_the_hop's_rate_per_s": {"100 °C": {"r²SCAN": -3.5, "PBEsol": -2.1, "RPBE": -1.9, "spread": 1.6}, "400 °C": {"r²SCAN": 4.0, "PBEsol": 4.9, "RPBE": 4.9, "spread": 0.9}}, "in_r²SCAN": {"with_no_vacancy": {"distance_from_the_site_Å": 0.2, "neighbours": {"B": {"count": 4, "shortest_Å": 2.37, "mean_Å": 2.41}, "Ru": {"count": 10, "shortest_Å": 2.54, "mean_Å": 2.76}}, "charge_e": 1.43, "volume_Å³": 11.3, "moment_μB": 0.0}, "at_the_start": {"neighbours": {"B": {"count": 3, "shortest_Å": 2.32, "mean_Å": 2.39}, "Ru": {"count": 9, "shortest_Å": 2.51, "mean_Å": 2.77}}, "charge_e": 1.43, "volume_Å³": 12.2, "moment_μB": 0.0, "atoms_near": "B -1.14 0.70 -1.89; B 1.83 1.26 0.90; B 0.03 -1.48 1.95; Ru -1.96 -0.63 1.43; Ru 0.36 2.10 -1.49; Ru 2.19 -0.79 1.30; Ru 1.34 -1.98 -1.21; Ru -0.80 -2.68 0.22; Ru -2.37 -1.00 -1.22; Ru 0.02 2.55 1.36; Ru 2.63 0.69 -1.01; Ru -0.01 0.39 2.97; B 1.67 -0.46 -2.57"}, "at_the_top": {"neighbours": {"B": {"count": 3, "shortest_Å": 2.38, "mean_Å": 2.57}, "Ru": {"count": 10, "shortest_Å": 2.47, "mean_Å": 2.99}}, "charge_e": 1.45, "volume_Å³": 13.9, "moment_μB": 0.0, "atoms_near": "B 0.63 0.40 -2.26; Ru -1.06 -1.40 1.75; Ru 1.70 1.72 -1.03; B 2.40 0.57 0.92; Ru -1.60 -1.96 -0.85; B -0.42 1.86 -1.90; Ru 0.89 1.99 1.69; Ru -1.49 0.07 -2.70; Ru -1.53 0.99 2.49; Ru 0.38 -3.17 0.50; B -2.93 1.32 0.77; Ru -0.23 3.28 -0.33; Ru 2.67 -1.47 1.35; B 0.84 -2.18 2.41; Ru 0.86 -0.23 3.24"}, "moving_most_across_the_top": "the guest", "at_the_end": {"neighbours": {"B": {"count": 3, "shortest_Å": 2.36, "mean_Å": 2.4}, "Ru": {"count": 11, "shortest_Å": 2.6, "mean_Å": 2.86}}, "charge_e": 1.44, "volume_Å³": 12.2, "moment_μB": 0.0}, "jump_Å": 2.38, "neighbours_left_behind": 7, "other_atoms_that_moved_over_1_Å": [], "band": [[0.0, 0.0], [0.1, 0.19], [0.3, 0.39], [0.6, 0.72], [1.2, 1.21], [1.9, 0.53], [2.2, 0.17], [2.3, 0.03], [2.3, 0.05], [2.3, 0.11], [2.4, -0.02]], "moved_with_spin": false, "rise_in_the_cell's_pressure_from_start_to_top_GPa": -0.16, "estimated_change_at_a_relaxed_volume_eV": {"barrier": 0.0}}, "notes_on_the_results": {"doubts": ["At the start, a host atom lies over 1 Å from its place in the hop of the host's own atom."]}}], "run_times": ["r²SCAN relaxations and elastic bands in our DFT code, for a hop into a vacancy, 4 runs (107 atoms): 33 to 49 s each on one H200.", "searches for lower electronic states, and single points in r²SCAN, PBEsol and RPBE, in our DFT code, 4 runs (107 atoms): 2,518 to 3,201 s each on 16 vCPUs (AMD EPYC, Intel Xeon).", "a search for paths on the learned potential PET-MAD-S 1.6, 4 runs (107 atoms): 38 to 786 s each on 4 vCPUs (AMD EPYC).", "r²SCAN relaxations and elastic bands in our DFT code, for a hop into a vacancy, 4 runs (107 atoms): 19 to 58 s each on one H100.", "searches for lower electronic states, and single points in r²SCAN, PBEsol and RPBE, in our DFT code, 9 runs (107 to 108 atoms): 31 to 106 s each on one H100.", "r²SCAN relaxations in our DFT code, of a guest on the host's site, 4 runs (108 atoms): 118 to 261 s each on 8 vCPUs (AMD EPYC 9755).", "r²SCAN relaxation of an element's crystal in our DFT code, 2 runs (1 to 2 atoms): 9 to 12 s each on 8 vCPUs (AMD EPYC).", "PBEsol relaxation of an element's crystal in our DFT code, 2 runs (1 to 2 atoms): 7 to 9 s each on 8 vCPUs (AMD EPYC).", "RPBE relaxation of an element's crystal in our DFT code, 2 runs (1 to 2 atoms): 6 to 8 s each on 8 vCPUs (AMD EPYC).", "searches for lower electronic states, and single points in r²SCAN, PBEsol and RPBE, in our DFT code, 2 runs (108 atoms): 33 to 41 s each on one H200."]}